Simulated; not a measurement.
{"formula": "Sr2MnSbO6", "space_group": "I4/m", "property": "refractive index and optical absorption", "method": {"name": "r²SCAN+U by independent particles, moved to HSE06's gap, without excitons, local fields, phonons or spin–orbit coupling", "program": "dft", "known_error": "We have no test on magnets, and in our tests on 54 other crystals with direct gaps over 1.2 eV, it missed the refractive index measured below the gap by 3% on average."}, "notes": ["In a magnet one shift for all transitions is crude, and those within an ion's own shell, which colour many such crystals, are missing. If p, d or f levels of Sb form a band edge, spin–orbit coupling mixes them, which can shrink the spread between polarisations.", "The onsets share the error of HSE06's gap. In our tests on 44 magnetic insulators of 3d metals, HSE06 missed the measured gap, mostly an edge of absorption, by 0.7 eV on average, and was usually too wide.", "Coordinates of k are in the reciprocal axes of the conventional cell.", "The remaining notes are on the crystal's structure and ground state.", "In our tests on oxides, the gap in r²SCAN with a U missed measured ones by 0.5 eV on average, and was about as often too wide as too narrow.", "r²SCAN+U can choose the wrong magnetic order, or give one to a crystal that really has none."], "caution": "Some of these results are doubtful; see the notes after them.", "structure": {"cell": {"a": 5.459, "c": 8.385}, "sites": [["Sr", "4d", 0, 0.5, 0.25], ["Mn", "2a", 0, 0, 0], ["Sb", "2b", 0, 0, 0.5], ["O", "4e", 0, 0, 0.2665], ["O", "8h", 0.1999, 0.2915, 0]], "relaxed_in": "r²SCAN+U (U = 1.7 eV on Mn)", "starting_structure": "a calculated one from the Open Quantum Materials Database"}, "values": {"refractive_index_at_long_wavelengths": 2.06, "electronic_permittivity": 4.25, "refractive_index_at_589_nm": 2.17, "birefringence_at_long_wavelengths": 0.039, "birefringence_at_589_nm": 0.004, "abbe_number": null, "onset_of_direct_absorption_at_1_per_μm_eV": 2.82, "onset_above_band_gap_eV": 0.8, "onset_of_direct_absorption_at_10_per_μm_eV": 2.91, "direct_absorption_at_589_nm_per_μm": 0, "efficiency_of_an_ideal_solar_cell_0.5_μm_thick_by_direct_absorption_percent": 4.5}, "ground_state": {"method": "r²SCAN+U", "program": "dft", "energy_above_hull_meV_per_atom": 0, "magnetic_order": "ferromagnetic"}, "notes_on_the_results": {"notes": ["Every transition is moved up by 1.30 eV, which makes the least direct gap 2.82 eV, as in HSE06. The band gap in HSE06 is 2.01 eV, and without phonons nothing is absorbed between the two.", "The transition across r²SCAN+U's least direct gap, at the zone-boundary point k = (0.5, 0.5, 0.5), is allowed: its Kane energy 2|p|²/m is 1.13 eV, as a mean over polarisations (0.00 across c and 3.4 along c).", "Some polarisation reaches 1 per μm at 2.82 eV, and at 3.03 eV all of them do, a spread of 0.22 eV. By axis, it is first reached at 3.03 eV across c and 2.82 eV along c.", "Up to 10 eV, the mean ε₂, smoothed, has peaks of 3.0 at 3.2 eV, 2.0 at 4.4 eV and 4.4 at 6.4 eV.", "The mean index rises by 0.1419 from 656 to 486 nm, for an Abbe number of 8.3, which doesn't count, since with phonons the crystal would absorb some of that light across its indirect gap.", "Sunlight (AM1.5G) offers 14.3 mA/cm² above the band gap of 2.01 eV, of which a film 500 nm thick on a mirror, with no reflection at its front, absorbs 2.9 by direct transitions. With only the radiative loss of a perfect absorber with that gap, a film's efficiency would be 4.5%. With so indirect a gap a real film also absorbs with a phonon's help, as silicon does, and could be far more efficient.", "The remaining notes are on the crystal's structure and ground state.", "The crystal's relaxation began in space group P-1 with 10 atoms in the primitive cell, and ended within 0.03 Å of the higher symmetry of space group I4/m.", "The gap depends on the magnetic order: on the k-points of the final runs in r²SCAN+U, an order with opposed spins at +8.2 meV per Mn has a gap about 0.6 eV wider than the given order's."]}, "run_times": {"this_property": ["HSE06 single point with band energies (10 atoms, 4×4×4 k-mesh, bands at 1 k-point, spin-polarised): 25 s on 16 vCPUs (AMD EPYC).", "r²SCAN+U single point with independent-particle optics, 2 runs (10 atoms, 8×8×8 k-mesh, spin-polarised): 21 s (1 k-point for the optics, 30 empty bands) and 2.3 min (44 empty bands) on 16 vCPUs (AMD EPYC).", "Together these used 49 vCPU-minutes."]}}